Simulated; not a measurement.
{"formula": "CaThV2O8", "space_group": "I-4m2", "property": "spin–orbit splittings at the band edges", "method": {"name": "r²SCAN with spin–orbit coupling", "program": "dft", "known_error": "In our tests on 11 semiconductors with no atom heavier than tellurium, r²SCAN's split-off energies were typically 5% under the measured ones (in Carrier and Wei, arXiv:cond-mat/0403409), while its gaps are usually too narrow, and its spin splittings have had only one test against measurement (Sakano et al., arXiv:1205.3005)."}, "notes": ["The bands, and so the gap, were made self-consistent with spin–orbit coupling, with no atom moved.", "Coordinates of k are in the reciprocal axes of the conventional cell.", "The remaining notes are on the crystal's structure and ground state.", "In our tests on thirteen oxides of pentavalent V, the gap in r²SCAN was from 13% narrower than the measured one to 30% wider, and more often wider."], "structure": {"cell": {"a": 7.279, "c": 6.424}, "sites": [["Ca", "2a", 0, 0, 0], ["Th", "2c", 0, 0.5, 0.25], ["V", "2b", 0, 0, 0.5], ["V", "2d", 0, 0.5, 0.75], ["O", "8i", 0.1834, 0, 0.6657], ["O", "8i", 0.3215, 0, 0.0768]], "relaxed_in": "r²SCAN", "starting_structure": "a calculated one, made by putting other elements into a structure from the Materials Project or the Crystallography Open Database and relaxing it with the learned potential PET-OMat"}, "values": {"r²SCAN_gap_without_the_coupling_eV": 3.44, "r²SCAN_gap_with_the_coupling_eV": 3.44, "valence_top_at": "near k = (0, 0, 0.17)", "conduction_bottom_at": "Γ", "valence_spin_splitting_meV": 0, "conduction_spin_splitting_meV": 0, "conduction_spin_splitting_coefficient_α_eV_Å": "under 0.05"}, "ground_state": {"method": "r²SCAN", "program": "dft", "energy_above_hull_meV_per_atom": 0, "magnetic_order": "none"}, "notes_on_the_results": {"notes": ["Without the coupling, the valence edge at Γ has three levels within 186 meV. With it, the second pair of levels there lies 152 meV lower than the first, and the third 197 meV lower. The closest fit to one threefold level has a split-off energy of 56 meV. That doesn't count as a value, since the fit misses one of the levels by 11 meV.", "Without the coupling, the conduction edge isn't a threefold level that lies clear of the other bands, so it gets no split-off energy.", "Spins at the valence edge: the band's two branches lie within 1 meV of each other. The edge lies 0.163 Å⁻¹ from Γ, where time reversal makes them meet, and 1.7 meV higher than the band there. That is more than the splitting, so the edge has been moved by something else, and no linear coefficient describes it.", "Spins at the conduction edge: the band's two branches lie within 1 meV of each other. Near Γ they have no splitting that is linear in k, or one with a coefficient under 0.05 eV Å."]}, "run_times": {"this_property": ["r²SCAN+SOC single point with band energies (12 atoms, 4×4×4 k-mesh, with a search for the band edges over many further k-points): 25 s on 16 vCPUs (Intel Xeon)."]}}